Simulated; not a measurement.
{"formula": "Sc6Pd5In", "space_group": "Immm", "property": "electric field gradients and quadrupole couplings", "method": {"name": "r²SCAN", "program": "our DFT code", "known_error": "In our tests on 74 crystals, 83 quadrupole couplings of various elements lay typically 10% from the measured ones, and within 25% four times in five, though small ones can be far off."}, "notes": ["The gradients are for atoms at rest. Vzz is the tensor's principal value of largest size. A coupling is the size of eQVzz/h, for the isotope's tabulated quadrupole moment Q (Stone, IAEA, INDC(NDS)-0833, 2021). A site's number counts its element's sites in the structure's order.", "Spin–orbit coupling is left out, which can move the gradients at and beside In. In our tests it moved some heavy elements' by next to nothing, and Bi's in Bi₂Se₃ by over half."], "caution": "Some of these results are doubtful; see the notes after them.", "structure": {"cell": {"a": 4.711, "b": 6.697, "c": 14.144}, "sites": [["Sc", "4g", 0, 0.2345, 0], ["Sc", "8l", 0, 0.2565, 0.3275], ["Pd", "2b", 0, 0.5, 0.5], ["Pd", "4i", 0, 0, 0.1688], ["Pd", "4j", 0.5, 0, 0.3437], ["In", "2c", 0.5, 0.5, 0]], "relaxed_in": "r²SCAN", "starting_structure": "a calculated one from the Alexandria database"}, "values": {"sites": {"Sc1": {"Vzz_1e21_V_per_m2": -0.64, "asymmetry": 0.48, "isotope": "45Sc", "quadrupole_coupling_size_MHz": 3.39, "highest_NQR_line_MHz": 0.709}, "Sc2": {"Vzz_1e21_V_per_m2": 0.31, "asymmetry": 0.52, "isotope": "45Sc", "quadrupole_coupling_size_MHz": 1.65, "highest_NQR_line_MHz": 0.343}, "Pd1": {"Vzz_1e21_V_per_m2": 4.38, "asymmetry": 0.27, "isotope": "105Pd", "quadrupole_coupling_size_MHz": 69.8, "highest_NQR_line_MHz": 20.6}, "Pd2": {"Vzz_1e21_V_per_m2": null}, "Pd3": {"Vzz_1e21_V_per_m2": -2.28, "asymmetry": 0.51, "isotope": "105Pd", "quadrupole_coupling_size_MHz": 36.3, "highest_NQR_line_MHz": 10.4}, "In": {"Vzz_1e21_V_per_m2": -2.38, "asymmetry": 0.08, "Vzz_axis": "along c", "isotope": "115In", "quadrupole_coupling_size_MHz": 44.4, "highest_NQR_line_MHz": 7.39}}}, "ground_state": {"method": "r²SCAN", "program": "our DFT code", "energy_above_hull_meV_per_atom": 31, "magnetic_order": "none"}, "notes_on_the_results": {"notes": ["In 10²¹ V/m², Vzz comes out as +0.33 (asymmetry 0.60) at Pd2. That isn't given as a value, since it changes much with the k-points.", "At In, a coarser mesh of k-points changes the gradient by 10%.", "By Löwdin's projections, In's p orbital along the axis of Vzz holds 1.01 electrons, and the two across it 0.97 each on average. These counts move charge from anions to cations, so they compare only between sites with like neighbours, and to about 0.03 electron. In our tests an imbalance of under 0.2 electron followed the gradient poorly.", "The gradient at Pd1 and Pd3 is what is left of large parts that cancel. In our repeats of gradients over 0.3 × 10²¹ V/m² that passed our other checks, our DFT code's and VASP's sizes differed by over a quarter at 3 of 36 sites of Pd and 12 of 55 of Pt.", "At Sc1, Sc2, Pd1 and Pd3, a coarser mesh of k-points may change the gradient by up to a quarter, or by 0.04 × 10²¹ V/m² where it is small."]}, "run_times": {"this_property": ["Our DFT code, r²SCAN single point with electric field gradients, 2 runs (12 atoms): 11 s (432 k-points) and 18 s (960 k-points) on 16 vCPUs (AMD EPYC).", "Our DFT code, r²SCAN single point (12 atoms, 432 k-points): 14 s on 16 vCPUs (AMD EPYC).", "Together these used 11 vCPU-minutes."]}}